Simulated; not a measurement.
{"formula": "Fr2PtF6", "space_group": "P-3m1", "property": "relaxed structure and formation energy", "method": {"name": "r²SCAN", "program": "our DFT code", "known_error": "On oxides and halides in our tests, it missed measured formation enthalpies by 0.07 eV per atom and volumes by 1% on average."}, "notes": ["A learned potential took the relaxation's first steps, and DFT finished it. No distortion of lower symmetry was looked for, except any that an order of spins or orbitals brings, so the crystal may be unstable against one.", "The values with spin–orbit coupling rest on a further run, with no atom moved. All the others leave it out. In our tests on six compounds, our DFT code and VASP differed by 0.01 eV per atom on average in the coupling's effect on the formation energy.", "The hull is built from a list of measured and predicted phases of these elements, in the same method. Most of those were relaxed by a learned potential and then loosely by DFT, which in a few left the potential's cell as it was.", "The formation energy is relative to bcc Fr (a calculated form, as the solid has never been made), fcc Pt and F₂ molecules.", "Nearly all the compounds of Fr from which the hull is built are copies of like elements' compounds, so a missing competing phase is likelier than usual.", "Francium has no stable isotope, so this crystal is radioactive.", "In our tests on compounds of Rh, Ir, Pd, Pt or Au with oxygen or a halogen, the gap in r²SCAN was typically 30 to 50% narrower than HSE06's, which may itself be too wide.", "With spin–orbit coupling a gap in r²SCAN is usually too narrow, so it needn't be nearer the real one than the gap without."], "values": {"formation_energy_eV_per_atom": -2.364, "energy_above_hull_meV_per_atom": 0, "band_gap_eV": 3.28, "gap_is_direct": false, "least_direct_gap_eV": 3.3, "density_g_per_cm3": 7.01, "volume_Å3_per_atom": 19.87, "magnetic_order": "none", "formation_energy_with_spin_orbit_eV_per_atom": -2.379, "band_gap_with_spin_orbit_eV": 3.02, "least_direct_gap_with_spin_orbit_eV": 3.05, "dimensions_of_bonding": 3, "is_polar": false, "nearest_neighbours_Å": {"Pt–F": 1.95, "Fr–F": 3.22}, "neighbours": {"Fr": "12 F (6 at 3.22, 3 at 3.25 and 3 at 3.29 Å) [FrF₁₂ anticuboctahedron]", "Pt": "6 F at 1.95 Å [PtF₆ octahedron]", "F": "1 Pt at 1.95 Å and 4 Fr (2 at 3.22, 1 at 3.25 and 1 at 3.29 Å)"}, "shortest_distances_of_other_pairs_Å": {"Fr–Pt": 3.97}, "lowest_mixture_of_other_formulas": [{"formula": "Fr3PtF7", "space_group": "P4/mbm", "share_of_atoms": 0.815, "formation_energy_eV_per_atom": -2.443, "structure_is_by_analogy": true}, {"formula": "PtF4", "space_group": "Fdd2", "share_of_atoms": 0.185, "formation_energy_eV_per_atom": -1.44, "structure_is_from": "the Materials Project"}], "energy_above_that_mixture_meV_per_atom": -107}, "structure": {"cell": {"a": 6.362, "c": 5.102}, "sites": [["Fr", "2d", "1/3", "2/3", 0.2952], ["Pt", "1a", 0, 0, 0], ["F", "6i", 0.1479, 0.8521, 0.7895]], "relaxed_in": "r²SCAN", "before_relaxation": {"source": "a guess, made by putting other elements into another crystal's structure, with its cell estimated from like compounds, by learned potentials and a fit to DFT's volumes", "space_group": "P-3m1", "cell": {"a": 6.341, "c": 5.138}, "sites": [["Fr", "2d", "1/3", "2/3", 0.2908], ["Pt", "1a", 0, 0, 0], ["F", "6i", 0.1517, 0.8483, 0.7867]]}}, "notes_on_the_results": {"notes": ["Another structure of this formula, one built by analogy with a form of Cs₂PtF₆, in space group Fm-3m, lies 4 meV per atom below the crystal, which counts as a tie, and its volume is about 10% larger.", "The relaxed crystal is itself among the listed phases, one built by analogy with a form of Cs₂PtF₆.", "No moments survive from a start with parallel spins.", "The band gap is indirect, from H to M. The least direct gap lies at M."]}, "run_times": {"relaxation_and_ground_state": ["The learned potential PET-MAD, first guess at the structure, which DFT may not use (9 atoms): 8 s on 4 vCPUs (AMD EPYC).", "Our DFT code, r²SCAN single point, 3 runs (9 atoms): from 9 s (36 k-points) to 29 s (80 k-points, spin-polarised) on 4 vCPUs (Intel Xeon), summing to 52 s.", "Our DFT code, r²SCAN relaxation (9 atoms, 80 k-points, 7 steps): 47 s on 4 vCPUs (Intel Xeon).", "Our DFT code, r²SCAN single point with band energies, 2 runs (9 atoms, 60 k-points): 12 s (bands at 21 k-points) and 20 s (bands at 52 k-points) on 4 vCPUs (Intel Xeon).", "Our DFT code, r²SCAN+SOC single point with band energies (9 atoms, 36 k-points, bands at 9 k-points): 72 s on 4 vCPUs (Intel Xeon).", "Our DFT code, r²SCAN+SOC single point with band energies (9 atoms, 36 k-points, with a search for the band edges over many further k-points): 2.0 min on 16 vCPUs (Intel Xeon).", "Together these used 46 vCPU-minutes."]}}